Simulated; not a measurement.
{"formula": "Co2MnTe3", "space_group": "P2_1/m", "property": "relaxed structure and formation energy", "method": {"name": "r²SCAN+rVV10", "program": "dft", "known_error": "On layered crystals in our tests, it missed measured formation enthalpies by 0.08 eV per atom and volumes by 1.9% on average. Its competing phases and elements may have used any of our builds. Put on one zero, their energies agreed within 0.13 meV per atom in nine of ten, but about one magnetic run in fifty ended in another state."}, "notes": ["A learned potential took the relaxation's first steps, and DFT finished it. No distortion of lower symmetry was looked for, except any that an order of spins or orbitals brings, so the crystal may be unstable against one.", "The values with spin–orbit coupling rest on a further run, with no atom moved and the spins started along c. All the others leave it out.", "The hull is built from a list of measured and predicted phases of these elements, in the same method. Most of those were relaxed by a learned potential and then loosely by DFT, which in a few left the potential's cell as it was.", "In our tests the cohesive energies of 22 transition metals missed by 0.4 eV per atom on average, and a compound carries its elements' errors in proportion.", "The states at the Fermi level are averaged over about 0.1 eV.", "A label such as Co1 counts that element's sites, in the structure's order.", "r²SCAN+rVV10 can give a metal moments that are too large, or that the real one lacks, and can choose the wrong order.", "r²SCAN puts the magnetic metals Cr, Fe and Co too low in energy beside many of their compounds, so this crystal's energy above the hull may be too high."], "structure": {"cell": {"a": 7.358, "b": 3.834, "c": 10.08, "beta": 106.17}, "sites": [["Co", "2e", 0.0355, 0.25, 0.4291], ["Co", "2e", 0.59, 0.25, 0.0853], ["Mn", "2e", 0.2036, 0.25, 0.7028], ["Te", "2e", 0.575, 0.25, 0.8325], ["Te", "2e", 0.732, 0.25, 0.5062], ["Te", "2e", 0.9495, 0.25, 0.1682]], "relaxed_in": "r²SCAN+rVV10", "before_relaxation": {"source": "a calculated one from the Alexandria database", "space_group": "P2_1/m", "cell": {"a": 7.491, "b": 3.818, "c": 9.956, "beta": 108.01}, "sites": [["Co", "2e", 0.0317, 0.25, 0.4239], ["Co", "2e", 0.5969, 0.25, 0.0856], ["Mn", "2e", 0.187, 0.25, 0.7084], ["Te", "2e", 0.5555, 0.25, 0.8243], ["Te", "2e", 0.7462, 0.25, 0.5041], ["Te", "2e", 0.9497, 0.25, 0.1607]]}}, "values": {"formation_energy_eV_per_atom": -0.17, "energy_above_hull_meV_per_atom": 115, "cohesive_energy_eV_per_atom": 3.66, "band_gap_eV": 0.0, "states_at_fermi_level_per_eV_per_atom": 0.39, "unenhanced_sommerfeld_coefficient_mJ_per_K2_per_mol_of_atoms": 0.93, "density_g_per_cm3": 6.76, "volume_Å3_per_atom": 22.76, "magnetic_order": "antiferromagnetic", "kind_of_order_is_decided_in_this_method": true, "net_moment_μB_per_formula_unit": 0.0, "formation_energy_with_spin_orbit_eV_per_atom": -0.164, "band_gap_with_spin_orbit_eV": 0.0, "states_at_fermi_level_with_spin_orbit_per_eV_per_atom": 0.42, "dimensions_of_bonding": 2, "is_polar": false, "nearest_neighbours_Å": {"Co–Te": 2.52, "Mn–Te": 2.68}, "neighbours": {"Co1": "4 Te (3 at 2.53 and 1 at 2.56 Å), 2 Co at 2.53 Å and 3 Mn at 2.69 Å [CoTe₄ tetrahedron, angles 98 to 120°]", "Co2": "4 Te (1 at 2.52, 2 at 2.53 and 1 at 2.54 Å), 2 Co at 2.67 Å and 2 Mn at 2.96 Å [CoTe₄ tetrahedron, angles 95 to 116°]", "Mn": "5 Te (1 at 2.68, 2 at 2.73 and 2 at 2.98 Å) and 5 Co (3 at 2.69 and 2 at 2.96 Å) [1 more Te at 3.48 Å]", "Te1": "3 Co (1 at 2.52 and 2 at 2.53 Å) and 1 Mn at 2.68 Å", "Te2": "3 Co (2 at 2.53 and 1 at 2.56 Å) and 2 Mn at 2.98 Å", "Te3": "2 Co at 2.53 and 2.54 Å and 2 Mn at 2.73 Å"}, "shortest_distances_of_other_pairs_Å": {"Mn–Mn": 3.83}, "lowest_mixture_of_other_formulas": [{"formula": "CoTe2", "space_group": "Pnnm", "share_of_atoms": 0.5, "formation_energy_eV_per_atom": -0.192, "structure_is_from": "the Materials Project"}, {"formula": "MnTe", "space_group": "P4/nmm", "share_of_atoms": 0.333, "formation_energy_eV_per_atom": -0.568, "structure_is_from": "our own calculations"}, {"formula": "Co", "share_of_atoms": 0.167}], "energy_above_that_mixture_meV_per_atom": 115}, "notes_on_the_results": {"notes": ["Through its 4 Te, Co1 shares edges with 2 Co and 3 Mn, and corners with 3 Co (Co–Te–Co 98 to 106°) and 2 Mn. Through its 4 Te, Co2 shares edges with 2 Co and 2 Mn, and corners with 3 Co (Co–Te–Co 99 to 106°) and 1 Mn. Through its 5 Te, Mn shares edges with 5 Co and 2 Mn, and corners with 3 Co.", "The strongest bonds, judged by their lengths, form layers, and the shortest contact between those is Te–Te at 3.78 Å.", "The formation energy is relative to ferromagnetic fcc Co (lower in r²SCAN+rVV10 than its usual form), antiferromagnetic δ-Mn (lower in r²SCAN+rVV10 than its usual form) and trigonal Te.", "The MnTe in the mixture lies 12 meV per atom below its usual form, which is in space group P6_3/mmc (COD 1537607).", "Another structure of this formula, one from Alexandria in space group P2_1/m too, lies 1 meV per atom below the crystal, which counts as a tie, and its volume is about 4% larger."]}, "run_times": {"relaxation_and_ground_state": ["The learned potential PET-OMat, first guess at the structure, which DFT may not use (12 atoms): 10 s on 4 vCPUs (AMD EPYC).", "r²SCAN+rVV10 single point, 2 runs (12 atoms, 36 k-points, spin-polarised): 25 to 31 s each on 4 vCPUs (AMD EPYC).", "r²SCAN+rVV10 single point, 62 runs (spin-polarised, light settings): from 11 s (12 atoms, 168 k-points) to 85 s (24 atoms, 100 k-points) on 16 vCPUs (AMD EPYC), summing to 32 min.", "r²SCAN+rVV10 relaxation, 14 runs (spin-polarised): from 48 s (12 atoms, 140 k-points, 7 steps) to 2.5 min (24 atoms, 72 k-points, 8 steps) on 16 vCPUs (AMD EPYC), summing to 18 min.", "r²SCAN+rVV10 single point, 3 runs (12 atoms, spin-polarised, light settings): from 43 s (140 k-points) to 94 s (168 k-points) on 16 vCPUs (AMD EPYC), summing to 3.4 min.", "r²SCAN+rVV10 relaxation, with its SCF unconverged (12 atoms, 140 k-points, spin-polarised): 2.7 min on 16 vCPUs (AMD EPYC).", "r²SCAN+rVV10 relaxation (12 atoms, 140 k-points, spin-polarised, 12 steps): 28 min on 16 vCPUs (AMD EPYC).", "r²SCAN+rVV10 single point with band energies (24 atoms, 168 k-points, bands at 138 k-points, spin-polarised): 2.7 min on 16 vCPUs (AMD EPYC).", "r²SCAN+rVV10 single point with density of states (24 atoms, 42 k-points, 336-point k-mesh for the density of states, spin-polarised): 55 s on 16 vCPUs (AMD EPYC).", "r²SCAN+rVV10+SOC single point with density of states (24 atoms, 42 k-points, 336-point k-mesh for the density of states): 3.7 min on 16 vCPUs (AMD EPYC).", "Together these used 25 vCPU-hours."]}}